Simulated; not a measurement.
{"formula": "Ag2In2GeSe6", "space_group": "Cc", "property": "the gap in a hybrid whose share of exact exchange follows the crystal's screening", "method": {"name": "a dielectric-dependent hybrid, starting from the crystal as relaxed in r²SCAN+rVV10", "program": "dft", "run_in": "DD-r²SCANH with spin–orbit coupling", "in_general": "DD-r²SCANH is r²SCAN with a share 1/ε∞ of exact exchange at every range. Elements beyond Ni bring spin–orbit coupling, except beside some lanthanides. Zero-point motion, narrowing wide gaps by up to 1 eV, is omitted. Allowing for both, over 39 solids (Riemelmoser et al., 2026, Nat. Commun. 17, 8323) its mean error was 0.1 eV for gaps under 4.5 eV and 0.4 above. HSE06 rivals it only below 2 eV. The DFT code gives the permittivity and the levels, and our own scripts find the band edges among them.", "caveats": ["This hybrid has no fitted number, but its authors chose r²SCAN as its base by agreement with measured band gaps, and this crystal may have been among those compared."]}, "structure": {"cell": {"a": 12.758, "b": 7.512, "c": 12.707, "beta": 109.69}, "sites": [["Ag", "4a", 0, 0.0906, 0], ["Ag", "4a", 0.2044, 0.2883, 0.6659], ["In", "4a", 0.0231, 0.4051, 0.3102], ["In", "4a", 0.3406, 0.0632, 0.0084], ["Ge", "4a", 0.2747, 0.2364, 0.2502], ["Se", "4a", 0.0135, 0.2612, 0.4942], ["Se", "4a", 0.1953, 0.0082, 0.8072], ["Se", "4a", 0.1967, 0.2666, 0.0567], ["Se", "4a", 0.2305, 0.4863, 0.3374], ["Se", "4a", 0.3941, 0.2347, 0.6217], ["Se", "4a", 0.4674, 0.2455, 0.2949]], "relaxed_in": "r²SCAN+rVV10", "starting_structure": "a measured one from the Crystallography Open Database"}, "values": {"band_gap_by_DD-r²SCANH_in_eV": 1.55, "excess_of_the_least_direct_gap_over_the_band_gap_by_DD-r²SCANH_in_eV": 0, "electronic_permittivity_by_r²SCAN": 7.6}, "notes_on_the_results": {"notes": ["The DFT code calculated the crystal as relaxed in r²SCAN+rVV10, with no atom moved, in the dielectric-dependent hybrid DD-r²SCANH, which here is r²SCAN with 13.2% exact exchange at every range.", "That share is the inverse of the electronic permittivity, which by perturbation theory in r²SCAN is 7.60, the mean of the principal values 7.24, 7.71 and 7.85.", "Band gap in DD-r²SCANH, with spin–orbit coupling: 1.55 eV, direct, at Γ. Without the coupling the band gap is 1.56 eV. The change that the coupling makes was found on a coarser k-mesh."]}, "run_times": {"this_calculation": ["r²SCAN DFPT permittivity and Born charges with their ground state (22 atoms, 75 k-points, further k-points of its own for the field's response): 9.4 min on 16 vCPUs (AMD EPYC).", "r²SCAN-based global hybrid single point (22 atoms, 30 k-points): 2.6 min on 32 vCPUs (AMD EPYC).", "r²SCAN-based global hybrid single point (22 atoms, 9 k-points): 72 s on 16 vCPUs (AMD EPYC).", "r²SCAN-based global hybrid single point with band energies (22 atoms, 30 k-points, bands at 4 k-points): 3.8 min on 32 vCPUs (AMD EPYC).", "r²SCAN-based global hybrid single point with band energies (22 atoms, 9 k-points, bands at 5 k-points): 2.9 min on 16 vCPUs (AMD EPYC).", "r²SCAN+SOC single point with band energies (22 atoms, 24 k-points, with a search for the band edges over many further k-points): 1.8 min on 16 vCPUs (Intel Xeon).", "r²SCAN-based global hybrid+SOC single point (22 atoms, 9 k-points): 8.3 min on 32 vCPUs (AMD EPYC).", "Together these used 12 vCPU-hours."]}}